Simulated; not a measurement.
{"formula": "MoB3", "space_group": "R-3m", "property": "shifts of the vibrations at Γ with pressure", "method": {"name": "harmonic modes at Γ, from force constants by perturbation theory in r²SCAN, in cells with 2% less and more volume, with the shape and atoms relaxed", "program": "The DFT code, with our own scripts for the modes and their slopes", "known_error": "In our only test on a metal, Sb, the slope was nearly twice the measured one, while in 14 insulators without moments, half of 62 measured slopes, all under 10 cm⁻¹ per GPa, were met within 0.4."}, "notes": ["A Grüneisen parameter is −d ln ν/d ln V, and a slope is that times the frequency over the bulk modulus, both at zero pressure and 0 K.", "In our tests on 20 non-magnetic metals in r²SCAN, 1.5 times the k-points along each axis changed the highest line's Grüneisen parameter by 3% or less in 18, and by 10 and 14% in the other two.", "In our tests, two codes' Grüneisen parameters differed by up to 0.15 for lines above 170 cm⁻¹, and mostly by up to 0.4 for those from 90 to 150, and none under 90 was compared.", "The k-points can move a metal's low modes far: in our tests a denser mesh raised one by half in one metal, and made a large imaginary one real in another."], "caution": "Some of these results are doubtful; see the notes after them.", "values": {"highest_mode_slope_cm-1_per_GPa": 5.5, "highest_mode_gruneisen_parameter": 1.59, "least_gruneisen_parameter_of_modes_from_50_cm-1": 0.0, "modes": [{"frequency_cm-1": 248, "symmetry": "A1g", "allowed_in": "Raman", "gruneisen_parameter": 2.56, "slope_cm-1_per_GPa": 2.3, "kinetic_energy_and_motion": "Mo 100%"}, {"frequency_cm-1": 255, "symmetry": "Eg", "allowed_in": "Raman", "gruneisen_parameter": 1.64, "slope_cm-1_per_GPa": 1.5, "kinetic_energy_and_motion": "Mo 99%"}, {"frequency_cm-1": 425, "symmetry": "Eu", "allowed_in": "infrared", "gruneisen_parameter": 0.95, "slope_cm-1_per_GPa": 1.5, "kinetic_energy_and_motion": "B 81%, Mo 19%"}, {"frequency_cm-1": 439, "symmetry": "A2u", "allowed_in": "infrared", "gruneisen_parameter": 1.95, "slope_cm-1_per_GPa": 3.1, "kinetic_energy_and_motion": "B 76%, Mo 24%"}, {"frequency_cm-1": 501, "symmetry": "A2g", "allowed_in": "neither Raman nor infrared", "gruneisen_parameter": 0.0, "slope_cm-1_per_GPa": 0.0, "kinetic_energy_and_motion": "B 100%"}, {"frequency_cm-1": 514, "symmetry": "Eg", "allowed_in": "Raman", "gruneisen_parameter": 0.75, "slope_cm-1_per_GPa": 1.4, "kinetic_energy_and_motion": "B 100%"}, {"frequency_cm-1": 529, "symmetry": "Eu", "allowed_in": "infrared", "gruneisen_parameter": 1.54, "slope_cm-1_per_GPa": 3.0, "kinetic_energy_and_motion": "B 94%"}, {"frequency_cm-1": 641, "symmetry": "A1u", "allowed_in": "neither Raman nor infrared", "gruneisen_parameter": 0.74, "slope_cm-1_per_GPa": 1.7, "kinetic_energy_and_motion": "B 100%"}, {"frequency_cm-1": 668, "symmetry": "A2g", "allowed_in": "neither Raman nor infrared", "gruneisen_parameter": 1.06, "slope_cm-1_per_GPa": 2.6, "kinetic_energy_and_motion": "B 100%"}, {"frequency_cm-1": 750, "symmetry": "Eg", "allowed_in": "Raman", "gruneisen_parameter": 1.34, "slope_cm-1_per_GPa": 3.6, "kinetic_energy_and_motion": "B 99%; stretches B–B"}, {"frequency_cm-1": 770, "symmetry": "Eu", "allowed_in": "infrared", "gruneisen_parameter": 1.15, "slope_cm-1_per_GPa": 3.2, "kinetic_energy_and_motion": "B 100%; stretches B–B"}, {"frequency_cm-1": 893, "symmetry": "A2u", "allowed_in": "infrared", "gruneisen_parameter": 1.3, "slope_cm-1_per_GPa": 4.2, "kinetic_energy_and_motion": "B 99%; stretches B–B"}, {"frequency_cm-1": 897, "symmetry": "Eg", "allowed_in": "Raman", "gruneisen_parameter": 1.78, "slope_cm-1_per_GPa": 5.8, "kinetic_energy_and_motion": "B 100%; stretches B–B"}, {"frequency_cm-1": 963, "symmetry": "A1g", "allowed_in": "Raman", "gruneisen_parameter": 1.59, "slope_cm-1_per_GPa": 5.5, "kinetic_energy_and_motion": "B 100%; stretches B–B"}], "bulk_modulus_GPa": 277, "percent_change_of_axes_for_1_percent_of_volume": {"a": 0.28, "c": 0.43}}, "structure": {"cell": {"a": 5.205, "c": 9.353}, "sites": [["Mo", "6c", 0, 0, 0.1647], ["B", "18f", 0.3349, 0, 0]], "relaxed_in": "r²SCAN", "starting_structure": "a calculated one from the Materials Project"}, "ground_state": {"method": "r²SCAN", "program": "dft", "energy_above_hull_meV_per_atom": 2, "magnetic_order": "none"}, "notes_on_the_results": {"notes": ["If it's really a metal, free electrons largely hide the infrared lines.", "A separate calculation of its harmonic spectrum, by frozen waves, found no imaginary mode at its own wavevectors."]}, "run_times": {"this_property": ["r²SCAN relaxation in a fixed cell, 5 runs (8 atoms, 1,350 k-points): from 5 s (3 steps) to 8 s (4 steps) on 16 vCPUs, summing to 30 s.", "r²SCAN DFPT Γ-point phonons with their ground state, 3 runs (8 atoms, 1,350 k-points): 2.2 to 2.3 min each on 16 vCPUs (AMD EPYC), summing to 6.7 min.", "Together these used 1.9 vCPU-hours."]}}